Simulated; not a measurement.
{"formula": "K3Y(PO4)2", "space_group": "P-3m1", "property": "orbital make-up of the electronic states", "method": {"name": "r²SCAN, with Löwdin's projections of the states", "program": "our DFT code", "known_error": "In our tests on 61 crystals, our DFT code and VASP agreed within 0.05 eV on a centre and 1 point on a share nine times in ten, but another choice of orbitals often changes a share by 10 to 60% of itself, and typically moves a centre by 0.1 eV, or by 0.3 for an early metal's d and 0.7 for a metal's p."}, "notes": ["Our DFT code projects the states on free atoms' orbitals, made orthogonal by Löwdin's method, and our own script averages over energy, so counts and shares are approximate.", "A shell's centre is the mean energy of the middle 80% of its filled states, over all its element's atoms, and its marks are the means around their 10% and 90% points. Its count includes its share of the bonds, so a formally empty shell has one too.", "What a shell has below the lowest energy that is counted, as in the 2s bands of N, O and F, is left out, so its count can be short.", "Energies are from the valence-band top, and states are counted down to −12 eV, or −17 for K 3p. A shell may have gaps between its marks, so its centre is a mean and needn't be a level. Weight in a distant band can pull a mark far out, and the centre too.", "The shares of the highest filled and the lowest empty state are means over any states that are degenerate with them. Those within 0.3 eV can differ, since a flatter band nearby can outweigh that state.", "The d shell of Y is wide enough to take in part of the neighbours' states, so its weight in the filled states can be too high.", "The remaining notes are on the crystal's structure and ground state.", "The gap in r²SCAN is typically 20 to 30% too narrow, by our tests."], "caution": "Some of these results are doubtful; see the notes after them.", "structure": {"cell": {"a": 5.657, "c": 7.562}, "sites": [["K", "1a", 0, 0, 0], ["K", "2d", "1/3", "2/3", 0.2819], ["Y", "1b", 0, 0, 0.5], ["P", "2d", "1/3", "2/3", 0.7476], ["O", "2d", "1/3", "2/3", 0.9461], ["O", "6i", 0.1853, 0.8147, 0.6724]], "relaxed_in": "r²SCAN", "starting_structure": "a calculated one, made by putting other elements into a structure from the Materials Project or the Crystallography Open Database and relaxing it with the learned potential PET-OMat"}, "values": {"filled_shells": {"K 3p": {"electrons_per_atom": 6.0, "centre_eV": -11.65, "lower_mark_eV": -11.9, "upper_mark_eV": -11.5}, "Y 4d": {"electrons_per_atom": 1.3, "centre_eV": -3.75, "lower_mark_eV": -7.4, "upper_mark_eV": -1.1}, "P 3p": {"electrons_per_atom": 1.1, "centre_eV": -4.74, "lower_mark_eV": -5.7, "upper_mark_eV": -2.6}, "O 2p": {"electrons_per_atom": 5.1, "centre_eV": -2.46, "lower_mark_eV": -5.7, "upper_mark_eV": -0.3}}, "shares_within_0.3_eV_of_the_valence_band_top_percent": {"O 2p": 97, "P 3p": 1, "the rest": 2}, "shares_within_0.3_eV_of_the_conduction_band_bottom_percent": {"Y 4d": 39, "P 3p": 5, "O 2p": 3, "the rest": 54}, "shares_of_the_highest_filled_state_percent": {"O 2p": 98, "Y 4d": 1, "the rest": 1}, "shares_of_the_lowest_empty_state_percent": {"Y 4d": 1, "the rest": 98}}, "ground_state": {"method": "r²SCAN", "program": "our DFT code", "energy_above_hull_meV_per_atom": 21, "magnetic_order": "none"}, "notes_on_the_results": {"notes": ["The highest energy at which K 3p holds most of the states is −11.46 eV, and the next band begins 3.60 eV above that.", "The rest of the states lies in shells that aren't named, such as most elements' outer s, or in no orbital, as between the atoms. At the conduction-band bottom it is so large that the named shells are a poor description. Most metals' empty p shells aren't projected on, so their neighbours' counts and shares take in part of that weight.", "The remaining notes are on the crystal's structure and ground state.", "The crystal lies 21 meV per atom above another structure of this formula, one built by analogy with a form of K₃HoP₂O₈, in space group P2_1/m."]}, "run_times": {"this_property": ["Our DFT code, r²SCAN single point with density of states (14 atoms, 100 k-points, 1,152-point k-mesh for the density of states): 15 s on 16 vCPUs (Intel Xeon)."]}}